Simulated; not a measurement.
{"material": "amorphous Zr₁O₁.₇₁N₀.₁₉ on monolayer WSe₂", "family": "amorphous insulators on monolayer channels", "design": {"channel": "WSe2", "host": "Zr", "guest": null, "share": 0.4, "nitrogen": 0.1}, "what": "one periodic stack of amorphous Zr₁O₁.₇₁N₀.₁₉ and monolayer WSe₂, with two interfaces", "formula": "W12Zr41H8N8O74Se24", "method": "A stack is periodic, with one perfect trigonal prismatic sheet of 12 formula units between the two faces of a film of the insulator. The film was melted and quenched alone by the learned potential PET-MAD, with every mass set to 25 u, and four hydrogens on each face, which extra anions balance (two H₂O in an oxide). Restraints kept it within 21 Å, the anions apart, and each hydrogen on an anion near its face. That potential, with D3's dispersion, laid the sheet on the film and set the stack's height. Then r²SCAN+rVV10 relaxed its atoms for up to about eight steps at Γ, and r²SCAN at one other k-point lined up the sheet and the film's middle by the potentials at their atoms. The insulator's edges are medians over 6 cells of the glass alone, which PET-MAD quenched and r²SCAN relaxed. They are from PBE0 with 1/ε∞ of exact exchange, in one snapshot of PET-MAD's zero-point and 300 K vibrations. The sheet is cut from the 2H crystal, as r²SCAN+rVV10 relaxes that. Its edges are the free sheet's in HSE06, each moved as spin–orbit coupling moves r²SCAN's. The code is our DFT code, but for the crystal, the spin–orbit shifts and the glass's ε∞, which are VASP's.", "check_against_measurements": {"summary": "This method failed its check, against 20 barriers for holes by photoemission on MoS₂ and WS₂ of one or more layers. A change of insulator was 1.31 eV off (root mean square), where 0.5 was allowed and predicting no change gives 1.28. The values were 1.0 eV off, and the worst, one each of TiO₂ and ZnO, 2.5 eV. Three changes of channel on silica were 0.95 eV off, against 0.57. Six conduction edges by internal photoemission were from 0.4 eV too low to 1.4 eV too high. These figures are from before hydrogen was tethered to the anions in the melt. The channel's gap, which the barrier for electrons subtracts, is unchecked, as are the density, the permittivity and the bonds.", "properties": {}}, "caveats": ["The barriers rest on the dipoles of the film's faces, which the potential and the assumed amount of hydrogen set, and the standard errors leave that out. The potential feels no long-range field, and nothing keeps a film unpolarised. So a stack's barriers are for the film's middle, between faces whose own can differ by 2 eV. An insulator that is grown on a sheet may meet it quite differently, and its screening of the sheet's gap isn't included.", "A stack has a gap if r²SCAN gives it over 0.3 eV at its one k-point. The others are averaged in, and the mean is unsound if they are the majority.", "By our own rule, a cell is partly crystallised if its cations' strongest Bragg peak is over half a perfect crystal's. Glassy ones have 0.15 to 0.4 of it, and some lie between.", "The hybrid's gaps of these glasses can miss those of real films by about 2 eV either way. Silica's is 9.9 eV against a measured 8.9 (Afanas'ev and Stesmans, 2000).", "The quick quench leaves defects in some films, such as molecules of water, or silicon with under four anions."], "this_stack": {"electron_barrier_ev": 0.884, "hole_barrier_ev": 2.089, "r2scan_gap_at_one_k_point_ev": 2.313}, "mean_of_all_stacks": {"electron_barrier_ev": 0.784, "hole_barrier_ev": 2.19, "percent_with_a_gap": 100.0}, "partly_crystallised": false, "strongest_bragg_peak_of_the_cations": 0.222, "closest_pair_across_without_hydrogen": {"atoms": "Se–O", "angstrom": 3.19}, "hydrogens_on_no_anion": 0, "oxygens_with_two_or_more_hydrogens": 0, "quench_ps": 14.4, "structure_from_learned_potential": {"lattice_angstrom": [[11.424, 0.0, 0.0], [-5.712, 9.894, 0.0], [0.0, 0.0, 26.419]], "sites_fractional": [["W", 0.1695, 0.6719, 0.0528], ["Se", 0.8371, 0.3394, 0.9906], ["Se", 0.8374, 0.3396, 0.1162], ["W", 0.337, 0.0076, 0.0529], ["Se", 0.0038, 0.6726, 0.9901], ["Se", 0.0043, 0.6727, 0.1162], ["W", 0.1706, 0.1731, 0.0531], ["Se", 0.8379, 0.8382, 0.9914], ["Se", 0.8373, 0.839, 0.1163], ["W", 0.3364, 0.5055, 0.0531], ["Se", 0.0036, 0.1726, 0.9902], ["Se", 0.0041, 0.1732, 0.1163], ["W", 0.5036, 0.8386, 0.0532], ["Se", 0.1704, 0.5059, 0.99], ["Se", 0.1703, 0.5064, 0.116], ["W", 0.503, 0.3391, 0.0532], ["Se", 0.1703, 0.0062, 0.99], ["Se", 0.1706, 0.0067, 0.1162], ["W", 0.6697, 0.6715, 0.0536], ["Se", 0.337, 0.3394, 0.9899], ["Se", 0.3367, 0.3394, 0.1163], ["W", 0.8381, 0.0065, 0.0537], ["Se", 0.5039, 0.6723, 0.9904], ["Se", 0.5029, 0.6723, 0.1161], ["W", 0.6699, 0.1737, 0.0534], ["Se", 0.3373, 0.8394, 0.9902], ["Se", 0.3367, 0.84, 0.1148], ["W", 0.8373, 0.5063, 0.0533], ["Se", 0.5041, 0.1735, 0.9901], ["Se", 0.5033, 0.173, 0.1162], ["W", 0.005, 0.8395, 0.0535], ["Se", 0.6702, 0.5057, 0.9904], ["Se", 0.67, 0.5054, 0.1163], ["W", 0.0042, 0.3397, 0.0532], ["Se", 0.6703, 0.0066, 0.9913], ["Se", 0.6701, 0.0061, 0.116], ["O", 0.0499, 0.4319, 0.6574], ["O", 0.1427, 0.8139, 0.7523], ["O", 0.9334, 0.2363, 0.3704], ["O", 0.0791, 0.8603, 0.4781], ["O", 0.7379, 0.8951, 0.8862], ["Zr", 0.3772, 0.8439, 0.6421], ["O", 0.8002, 0.5, 0.5918], ["Zr", 0.2838, 0.7662, 0.3002], ["O", 0.153, 0.9455, 0.6295], ["O", 0.6643, 0.1663, 0.8828], ["O", 0.5325, 0.4169, 0.4251], ["Zr", 0.7962, 0.823, 0.7155], ["O", 0.7412, 0.7933, 0.4459], ["Zr", 0.406, 0.2632, 0.771], ["O", 0.7883, 0.9833, 0.6773], ["Zr", 0.5842, 0.2038, 0.6679], ["Zr", 0.4963, 0.4389, 0.6639], ["Zr", 0.2158, 0.8242, 0.4339], ["N", 0.1883, 0.3991, 0.3885], ["Zr", 0.2428, 0.1476, 0.6283], ["N", 0.5729, 0.3463, 0.7137], ["Zr", 0.4279, 0.1752, 0.4448], ["O", 0.2368, 0.7532, 0.5065], ["Zr", 0.3524, 0.385, 0.3819], ["Zr", 0.4037, 0.5773, 0.5886], ["O", 0.6693, 0.9844, 0.3944], ["O", 0.2526, 0.9224, 0.2905], ["Zr", 0.2704, 0.2921, 0.5207], ["N", 0.4356, 0.0152, 0.6848], ["O", 0.8397, 0.2671, 0.7925], ["Zr", 0.9727, 0.6574, 0.8132], ["O", 0.8062, 0.8563, 0.5501], ["Zr", 0.0183, 0.555, 0.6094], ["O", 0.1236, 0.5924, 0.3171], ["O", 0.2615, 0.2291, 0.4373], ["O", 0.8105, 0.4719, 0.7748], ["O", 0.8714, 0.7111, 0.7457], ["O", 0.0088, 0.725, 0.5741], ["Zr", 0.9414, 0.8396, 0.4242], ["O", 0.9347, 0.5731, 0.6771], ["O", 0.7711, 0.6331, 0.8366], ["O", 0.8811, 0.4872, 0.8715], ["O", 0.0699, 0.1553, 0.6385], ["O", 0.3096, 0.0264, 0.3959], ["O", 0.7097, 0.3289, 0.4987], ["O", 0.5993, 0.2267, 0.4084], ["O", 0.9525, 0.0175, 0.4575], ["Zr", 0.765, 0.9543, 0.4915], ["O", 0.1959, 0.0927, 0.5505], ["Zr", 0.9236, 0.4126, 0.7235], ["O", 0.7627, 0.231, 0.695], ["O", 0.6499, 0.7334, 0.7787], ["O", 0.3476, 0.0546, 0.7806], ["O", 0.2136, 0.1829, 0.7948], ["Zr", 0.5686, 0.6109, 0.4649], ["O", 0.0326, 0.9532, 0.7154], ["O", 0.2924, 0.347, 0.5939], ["O", 0.6401, 0.0382, 0.5142], ["O", 0.4583, 0.8011, 0.7034], ["O", 0.4766, 0.7807, 0.3124], ["O", 0.0537, 0.5503, 0.7731], ["O", 0.8539, 0.9699, 0.7764], ["O", 0.8647, 0.8023, 0.6424], ["Zr", 0.6111, 0.3715, 0.5598], ["N", 0.3751, 0.5376, 0.6655], ["Zr", 0.4517, 0.8815, 0.5218], ["O", 0.396, 0.5084, 0.5101], ["Zr", 0.1346, 0.9882, 0.7806], ["O", 0.2081, 0.4531, 0.8658], ["N", 0.5835, 0.5444, 0.5947], ["O", 0.3412, 0.8009, 0.3829], ["Zr", 0.5122, 0.7969, 0.3953], ["O", 0.8583, 0.1037, 0.5633], ["Zr", 0.7307, 0.3185, 0.8354], ["Zr", 0.6701, 0.5354, 0.7683], ["O", 0.4881, 0.6042, 0.3933], ["Zr", 0.1461, 0.5166, 0.5039], ["O", 0.0834, 0.8245, 0.3801], ["Zr", 0.2081, 0.5877, 0.8188], ["Zr", 0.0464, 0.7867, 0.6856], ["N", 0.313, 0.2341, 0.328], ["O", 0.5685, 0.3386, 0.819], ["Zr", 0.8068, 0.1103, 0.7464], ["Zr", 0.445, 0.6329, 0.7391], ["O", 0.3604, 0.9422, 0.5785], ["Zr", 0.7566, 0.1853, 0.4043], ["O", 0.4665, 0.263, 0.6192], ["Zr", 0.0539, 0.2171, 0.4311], ["O", 0.0018, 0.8632, 0.833], ["O", 0.4453, 0.2746, 0.5121], ["O", 0.385, 0.7408, 0.7944], ["O", 0.6979, 0.5566, 0.5047], ["O", 0.0051, 0.9922, 0.3591], ["O", 0.6139, 0.0303, 0.7734], ["Zr", 0.8957, 0.0019, 0.6151], ["Zr", 0.1744, 0.8958, 0.5511], ["O", 0.4767, 0.7874, 0.5878], ["O", 0.8543, 0.4017, 0.3982], ["Zr", 0.8006, 0.8228, 0.8328], ["Zr", 0.79, 0.6715, 0.5784], ["Zr", 0.7952, 0.2343, 0.5397], ["Zr", 0.0533, 0.4652, 0.3739], ["N", 0.1197, 0.3264, 0.4948], ["N", 0.5226, 0.7804, 0.4745], ["O", 0.3139, 0.7323, 0.2306], ["O", 0.6317, 0.6229, 0.6998], ["O", 0.8533, 0.1801, 0.4659], ["O", 0.2175, 0.5692, 0.5747], ["O", 0.3009, 0.2699, 0.6942], ["Zr", 0.4259, 0.9284, 0.7577], ["Zr", 0.1744, 0.364, 0.6896], ["O", 0.462, 0.4676, 0.7703], ["Zr", 0.2007, 0.0182, 0.3385], ["O", 0.1331, 0.6914, 0.854], ["O", 0.1779, 0.7287, 0.6482], ["O", 0.0005, 0.2674, 0.7295], ["O", 0.9674, 0.433, 0.5415], ["O", 0.6686, 0.2312, 0.5928], ["O", 0.2452, 0.4914, 0.7519], ["O", 0.8293, 0.6383, 0.414], ["O", 0.1129, 0.5903, 0.4349], ["Zr", 0.7281, 0.4512, 0.4369], ["O", 0.38, 0.9941, 0.4788], ["H", 0.3147, 0.7565, 0.1956], ["H", 0.9558, 0.0346, 0.3468], ["H", 0.5141, 0.7656, 0.2822], ["H", 0.3713, 0.2583, 0.2959], ["H", 0.7399, 0.9057, 0.9224], ["H", 0.2106, 0.3738, 0.8551], ["H", 0.9408, 0.4935, 0.8984], ["H", 0.6642, 0.0827, 0.8867]]}, "structure_after_r2scan": {"lattice_angstrom": [[11.424, 0.0, 0.0], [-5.712, 9.894, 0.0], [0.0, 0.0, 26.419]], "sites_fractional": [["W", 0.2008, 0.6939, 0.0507], ["Se", 0.8683, 0.3612, 0.988], ["Se", 0.8685, 0.3618, 0.1141], ["W", 0.3687, 0.0293, 0.0507], ["Se", 0.0351, 0.6947, 0.9874], ["Se", 0.0351, 0.6943, 0.1143], ["W", 0.2014, 0.1946, 0.0507], ["Se", 0.8699, 0.8608, 0.988], ["Se", 0.8684, 0.8609, 0.1141], ["W", 0.3678, 0.5281, 0.0507], ["Se", 0.0351, 0.1948, 0.9873], ["Se", 0.0353, 0.1948, 0.1141], ["W", 0.535, 0.8603, 0.0507], ["Se", 0.2012, 0.5281, 0.9874], ["Se", 0.2015, 0.5279, 0.1142], ["W", 0.5347, 0.3613, 0.0508], ["Se", 0.2017, 0.0279, 0.9875], ["Se", 0.202, 0.0285, 0.1141], ["W", 0.7013, 0.6943, 0.0507], ["Se", 0.368, 0.3614, 0.9874], ["Se", 0.3678, 0.3614, 0.1139], ["W", 0.8694, 0.0281, 0.051], ["Se", 0.5343, 0.6937, 0.9873], ["Se", 0.5347, 0.6942, 0.1141], ["W", 0.7009, 0.1957, 0.051], ["Se", 0.3682, 0.8614, 0.9875], ["Se", 0.3685, 0.8618, 0.1131], ["W", 0.8685, 0.5285, 0.0508], ["Se", 0.5347, 0.1955, 0.9874], ["Se", 0.5347, 0.1953, 0.1143], ["W", 0.0358, 0.861, 0.0511], ["Se", 0.7015, 0.5278, 0.9873], ["Se", 0.7015, 0.5281, 0.1139], ["W", 0.0354, 0.3614, 0.0509], ["Se", 0.702, 0.0293, 0.9889], ["Se", 0.7017, 0.028, 0.1138], ["O", 0.0418, 0.4275, 0.6585], ["O", 0.1339, 0.8085, 0.7526], ["O", 0.9269, 0.2304, 0.3724], ["O", 0.0694, 0.8525, 0.4783], ["O", 0.7177, 0.8742, 0.889], ["Zr", 0.3668, 0.8376, 0.6426], ["O", 0.7926, 0.4924, 0.5921], ["Zr", 0.2813, 0.7603, 0.3007], ["O", 0.1401, 0.9394, 0.6292], ["O", 0.6517, 0.1597, 0.8816], ["O", 0.5219, 0.4064, 0.4259], ["Zr", 0.7864, 0.8169, 0.7168], ["O", 0.7334, 0.7854, 0.4472], ["Zr", 0.3976, 0.2581, 0.7722], ["O", 0.7836, 0.9785, 0.6783], ["Zr", 0.5759, 0.198, 0.6685], ["Zr", 0.4877, 0.4329, 0.6648], ["Zr", 0.2057, 0.8156, 0.4345], ["N", 0.1807, 0.3955, 0.3913], ["Zr", 0.2362, 0.1427, 0.6298], ["N", 0.5658, 0.342, 0.7143], ["Zr", 0.4191, 0.1675, 0.4454], ["O", 0.2276, 0.7464, 0.5073], ["Zr", 0.3439, 0.3796, 0.3832], ["Zr", 0.3964, 0.5726, 0.5895], ["O", 0.6666, 0.9773, 0.3996], ["O", 0.2492, 0.9158, 0.2924], ["Zr", 0.2643, 0.287, 0.522], ["N", 0.425, 0.0098, 0.6849], ["O", 0.8301, 0.2629, 0.7927], ["Zr", 0.964, 0.653, 0.8135], ["O", 0.8, 0.85, 0.5505], ["Zr", 0.0078, 0.549, 0.6105], ["O", 0.1224, 0.5851, 0.3172], ["O", 0.2519, 0.2252, 0.4389], ["O", 0.8015, 0.4663, 0.7754], ["O", 0.8628, 0.7051, 0.7459], ["O", 0.9988, 0.7182, 0.5743], ["Zr", 0.9312, 0.8302, 0.424], ["O", 0.9245, 0.5669, 0.6779], ["O", 0.7632, 0.6271, 0.8374], ["O", 0.876, 0.485, 0.872], ["O", 0.064, 0.1518, 0.6396], ["O", 0.2917, 0.019, 0.3985], ["O", 0.7027, 0.321, 0.4994], ["O", 0.5907, 0.2179, 0.4091], ["O", 0.9431, 0.0104, 0.4553], ["Zr", 0.7564, 0.9477, 0.4915], ["O", 0.1883, 0.0875, 0.5512], ["Zr", 0.9136, 0.4067, 0.7245], ["O", 0.7545, 0.2252, 0.6956], ["O", 0.6426, 0.7261, 0.7798], ["O", 0.34, 0.0498, 0.7808], ["O", 0.206, 0.1775, 0.7962], ["Zr", 0.5629, 0.6033, 0.4658], ["O", 0.024, 0.9478, 0.7163], ["O", 0.2882, 0.3412, 0.5955], ["O", 0.6326, 0.0311, 0.515], ["O", 0.4472, 0.7953, 0.7039], ["O", 0.477, 0.7799, 0.3138], ["O", 0.0458, 0.5465, 0.773], ["O", 0.8433, 0.9632, 0.778], ["O", 0.8548, 0.7943, 0.6434], ["Zr", 0.6037, 0.3642, 0.5607], ["N", 0.3659, 0.5311, 0.6659], ["Zr", 0.4433, 0.875, 0.5223], ["O", 0.3928, 0.5015, 0.5113], ["Zr", 0.127, 0.9829, 0.7814], ["O", 0.1903, 0.4421, 0.8661], ["N", 0.577, 0.5366, 0.5955], ["O", 0.3373, 0.7986, 0.3839], ["Zr", 0.5057, 0.7906, 0.3968], ["O", 0.8509, 0.0963, 0.5647], ["Zr", 0.7242, 0.3173, 0.8363], ["Zr", 0.6604, 0.5306, 0.7694], ["O", 0.4812, 0.5973, 0.3944], ["Zr", 0.1366, 0.5109, 0.5048], ["O", 0.0729, 0.8118, 0.3803], ["Zr", 0.1991, 0.5816, 0.8191], ["Zr", 0.0356, 0.7809, 0.6862], ["N", 0.2975, 0.2239, 0.3302], ["O", 0.5611, 0.3369, 0.8195], ["Zr", 0.7986, 0.1049, 0.7472], ["Zr", 0.4365, 0.6279, 0.7397], ["O", 0.3512, 0.936, 0.5788], ["Zr", 0.7503, 0.1787, 0.4063], ["O", 0.459, 0.2569, 0.6201], ["Zr", 0.047, 0.2127, 0.4337], ["O", 0.9928, 0.8573, 0.8332], ["O", 0.4369, 0.2641, 0.513], ["O", 0.3772, 0.7351, 0.7951], ["O", 0.69, 0.5475, 0.5053], ["O", 0.9878, 0.9705, 0.3564], ["O", 0.6046, 0.0238, 0.7738], ["Zr", 0.891, 0.9957, 0.6158], ["Zr", 0.1653, 0.8902, 0.5515], ["O", 0.4677, 0.7815, 0.5889], ["O", 0.8474, 0.3952, 0.3995], ["Zr", 0.7911, 0.8165, 0.8348], ["Zr", 0.7829, 0.6659, 0.579], ["Zr", 0.7884, 0.2269, 0.541], ["Zr", 0.0458, 0.4597, 0.3742], ["N", 0.1118, 0.32, 0.4977], ["N", 0.5152, 0.7724, 0.4759], ["O", 0.3105, 0.731, 0.2304], ["O", 0.6209, 0.6191, 0.7004], ["O", 0.8481, 0.1756, 0.468], ["O", 0.2114, 0.5629, 0.5748], ["O", 0.2921, 0.2627, 0.6957], ["Zr", 0.4164, 0.9216, 0.7583], ["Zr", 0.165, 0.358, 0.6903], ["O", 0.4522, 0.4617, 0.77], ["Zr", 0.1886, 0.0073, 0.3383], ["O", 0.1252, 0.6863, 0.8541], ["O", 0.1669, 0.7237, 0.6479], ["O", 0.9912, 0.2613, 0.7303], ["O", 0.9594, 0.427, 0.5425], ["O", 0.6604, 0.2239, 0.5936], ["O", 0.2371, 0.4867, 0.7523], ["O", 0.8144, 0.6282, 0.4137], ["O", 0.105, 0.5859, 0.435], ["Zr", 0.7187, 0.4422, 0.4374], ["O", 0.3724, 0.986, 0.4792], ["H", 0.338, 0.7765, 0.1983], ["H", 0.9456, 0.0232, 0.3481], ["H", 0.5161, 0.7631, 0.2845], ["H", 0.3468, 0.2495, 0.2961], ["H", 0.7267, 0.9426, 0.9125], ["H", 0.1899, 0.3611, 0.8555], ["H", 0.9436, 0.4914, 0.8955], ["H", 0.6154, 0.0635, 0.8818]]}, "definitions": "The barrier for holes is the channel's valence edge less the insulator's, and that for electrons is the insulator's conduction edge less the channel's. By our own rule, the glass's valence edge passes over one filled level for every 20 anions, which in oxides usually puts it 0.2 to 0.7 eV under the highest, and with nitrogen can put it further. Its conduction edge passes over up to as many empty levels that are spread over fewer than ten atoms.", "run_times": ["r²SCAN and HSE06 on the channel in our DFT code, 2 runs (3 to 12 atoms): 24 to 45 s each on 16 vCPUs (AMD EPYC, Intel Xeon).", "melt, quench and vibrations of the glass with PET-MAD, 6 runs (99 atoms): 1,173 to 2,043 s each on 4 vCPUs (AMD EPYC, Intel Xeon).", "r²SCAN relaxation of the glass in our DFT code, 6 runs (99 atoms): 108 to 392 s each on 16 vCPUs (AMD EPYC).", "levels of the glass in our DFT code, once with HSE06 and twice with dielectric-dependent PBE0, 6 runs (99 atoms): 217 to 528 s each on 16 vCPUs (AMD EPYC, Intel Xeon).", "melt and quench of the film with PET-MAD, 16 runs (131 atoms): 1,052 to 2,752 s each on 4 vCPUs (AMD EPYC, Intel Xeon).", "relaxation of the sheet on the film with PET-MAD and D3, 16 runs (167 atoms): 321 to 885 s each on 4 vCPUs (AMD EPYC, Intel Xeon).", "r²SCAN+rVV10 relaxation of the stack in our DFT code, 16 runs (167 atoms): 103 to 234 s each on 16 vCPUs (AMD EPYC, Intel Xeon)."]}